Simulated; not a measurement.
{"formula": "SnGe3", "space_group": "P-4m2", "property": "core-level shift in X-ray photoemission", "of": {"line": "Sn 3d", "reference": "white tin, in space group 141"}, "method": {"name": "r²SCAN without spin–orbit coupling, with a core electron lifted to the Fermi level on one atom in a supercell of 32 atoms, and the valence electrons relaxed (ΔSCF). Our own script subtracts the reference crystal's result", "program": "VASP 6.6.1", "known_error": "In our tests on 43 lines of metals it missed the measured shifts by 0.3 eV on average, and Pd's and Pt's in intermetallics were about 0.6 too high."}, "notes": ["A positive shift is a higher binding energy than the reference's. The initial-state part is from the level's depth in the ground state, and the screening part is positive where the hole is screened less well than in the reference. Satellites, vibrations and surfaces are left out.", "The level's depth is from the crystal's own cell, and the screening part from two runs of the supercell with the same settings, with the hole and without. There the hole's atom is a species of its own, and the others may have softer PAW files.", "The reference was calculated at its measured structure.", "The remaining notes are on the crystal's structure and ground state.", "r²SCAN puts grey tin, the reference for Sn, about 0.1 eV per atom too far below white tin, the metal (against the real difference in Mehl et al., arXiv:2010.07168). So a metal's formation energy can be about 0.1 eV too high for each Sn atom, as our fit to measured intermetallics also finds, with a wide scatter. That changes its energy above the hull only where elemental Sn is a competing phase."], "caution": "Some of these results are doubtful; see the notes after them.", "values": {"binding_energy_from_the_fermi_level_eV": 485.47, "binding_energy_shift_eV": 0.57, "initial_state_part_eV": 0.0, "screening_part_eV": 0.57, "counted_from": "the Fermi level", "reference_counted_from": "the Fermi level"}, "structure": {"cell": {"a": 4.17, "c": 5.929}, "sites": [["Sn", "1a", 0, 0, 0], ["Ge", "1c", 0.5, 0.5, 0.5], ["Ge", "2g", 0, 0.5, 0.2675]], "relaxed_in": "r²SCAN", "starting_structure": "an ordered model of a disordered alloy, made by putting other elements into a structure from the Materials Project or the Crystallography Open Database and relaxing it with the learned potential PET-OMat"}, "ground_state": {"method": "r²SCAN", "program": "our DFT code", "energy_above_hull_meV_per_atom": 48, "magnetic_order": "none"}, "notes_on_the_results": {"notes": ["The supercell has few carriers with which to screen the hole, and its Fermi level rises by 0.4 eV, so the energy may be too high by up to that much.", "The remaining notes are on the crystal's structure and ground state.", "The ground state's bands, in r²SCAN, touch or overlap only slightly, and that functional can close a real gap."]}, "run_times": {"this_property": ["VASP, r²SCAN ground state with its core levels, 2 runs: 51 s (2 atoms, 4,320 k-points) and 74 s (4 atoms, 1,936 k-points) on 16 vCPUs (AMD EPYC).", "VASP, r²SCAN ΔSCF core-level binding energy from a ground state and a core-hole run, 2 runs (32 atoms, 3×3×3 k-mesh): 2.1 to 2.8 min each on 16 vCPUs.", "Together these used 1.9 vCPU-hours.", "Its runs, timed or not, include those on its reference."]}}